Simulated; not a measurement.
{"formula": "Ta2Fe3Ir", "space_group": "P6_3/mmc", "property": "Mössbauer parameters", "of": {"nucleus": "193Ir"}, "method": {"name": "r²SCAN", "program": "dft", "known_error": "These runs use the DFT code's usual PAW data, as the ground state did."}, "notes": ["The hyperfine field rests on the calculated magnetic order, leaves out its orbital and dipolar parts, which can be as large, and isn't given as a value. It has hardly been tested at this nucleus, and may be several times off.", "Spin–orbit coupling is left out, which can move the gradients at and beside Ta and Ir. In our tests it moved some heavy elements' by next to nothing, and Bi's in Bi₂Se₃ by over half.", "The gradients are those of the magnetic state, whose order, uneven filling of the orbitals or slight distortion can give a site a gradient or an asymmetry that the structure's symmetry forbids.", "The remaining notes are on the crystal's structure and ground state.", "r²SCAN puts the magnetic metals Cr, Fe and Co too low in energy beside many of their compounds, so one that has been made can seem unstable, most of all where that element is among its competing phases.", "r²SCAN can give a metal moments that are too large, or that the real one lacks, and can choose the wrong order."], "structure": {"cell": {"a": 4.898, "c": 8.146}, "sites": [["Ta", "4f", "1/3", "2/3", 0.0579], ["Fe", "6h", 0.8265, 0.653, 0.25], ["Ir", "2a", 0, 0, 0]], "relaxed_in": "r²SCAN", "starting_structure": "a calculated one from the Alexandria database"}, "values": {"sites": {"Ir": {"isomer_shift_mm_per_s": 1.75, "quadrupole_splitting_mm_per_s": 0.41, "Vzz_1e21_V_per_m2": 2.64, "asymmetry": 0, "Vzz_axis": "along c", "contact_hyperfine_field_T": null}}}, "ground_state": {"method": "r²SCAN", "program": "dft", "energy_above_hull_meV_per_atom": 51, "magnetic_order": "antiferromagnetic"}, "notes_on_the_results": {"notes": ["The parameters are for atoms at rest. Velocities are for the γ ray of 73 keV. The splitting has the sign of eQVzz, for the ground level's tabulated quadrupole moment Q of +751 mb (Stone, IAEA, INDC(NDS)-0833, 2021).", "At Ir the calculation gives a contact hyperfine field of zero.", "By Löwdin's projections in the DFT code, Ir's d orbitals hold 7.93 electrons, and dxy + dx²−y² − (dxz + dyz)/2 − dz² is −0.02, with z along the axis of Vzz. These counts move charge from anions to cations, so they compare only between sites with like neighbours, and to about 0.03 electron. A positive imbalance makes Vzz more positive, but uneven p orbitals, which aren't counted, often outweigh it.", "The isomer shift is against Ir metal, from the density at the nucleus by a straight line that is fitted to the measured shifts of 7 sites. So few sites make the known error itself unsure, and five of them are complex ions, which we calculated in salts of our own choice."]}, "run_times": {"this_property": ["r²SCAN single point with electric field gradients (12 atoms, 1,352 k-points, spin-polarised): 7.4 min on 4 vCPUs (Intel Xeon).", "r²SCAN single point with electric field gradients on a coarser k-mesh as a check (12 atoms, 600 k-points, spin-polarised): 4.2 min on 4 vCPUs (Intel Xeon).", "r²SCAN single point (12 atoms, 600 k-points, spin-polarised): 54 s on 16 vCPUs (AMD EPYC).", "Together these used 61 vCPU-minutes."]}}